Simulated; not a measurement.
{"formula": "Na2CaNpTe4", "space_group": "P2/m", "property": "refractive index and optical absorption", "method": {"name": "r²SCAN+rVV10 by independent particles, moved to HSE06's gap, without excitons, local fields, phonons or spin–orbit coupling", "program": "dft", "known_error": "We have no test on magnets, and in our tests on 54 other crystals with direct gaps over 1.2 eV, it missed the refractive index measured below the gap by 3% on average."}, "notes": ["In a magnet one shift for all transitions is crude, and those within an ion's own shell, which colour many such crystals, are missing. With Np, spin–orbit coupling could lower the edge by anything from almost nothing to about 1.2 eV, and no value from this spectrum is corrected for that. If p, d or f levels of Np and Te form a band edge, spin–orbit coupling mixes them, which can brighten a weak or forbidden transition, though not one that parity forbids, and can shrink the spread between polarisations. r²SCAN+rVV10 misplaces the f levels of Np, so the transitions from or to them are unreliable.", "Spin–orbit coupling, which is left out, splits a partly filled f shell, and may change the gap and this spectrum markedly.", "The onsets share the error of HSE06's gap. We have no test on such magnets, and in our tests on four magnetic dioxides of actinides HSE06 missed the measured gap by 0.3 eV on average.", "The remaining notes are on the crystal's structure and ground state.", "A partly filled 5f shell has several states in r²SCAN, and a calculation can end in one that is up to 0.1 eV per atom above the lowest, with another gap and another ranking of the magnetic orders.", "The ground state's moments on neptunium are the spins alone, without the orbital moments that spin–orbit coupling brings. The real moments on neptunium, and their order, may be quite different, or they may vanish.", "With moments on an open 5f shell, the gap in r²SCAN+rVV10 was typically one to two thirds of HSE06's in our tests, both without spin–orbit coupling, which may narrow them.", "r²SCAN+rVV10 can choose the wrong magnetic order, or give one to a crystal that really has none."], "values": {"refractive_index_at_long_wavelengths": 2.66, "electronic_permittivity": 7.1, "refractive_index_at_589_nm": 2.83, "refractive_index_at_589_nm_by_polarisation": {"at 48° from c": 2.7, "at 29° from a": 2.89, "along b": 2.9}, "birefringence_at_long_wavelengths": 0.256, "birefringence_at_589_nm": 0.202, "abbe_number": null, "onset_of_direct_absorption_at_1_per_μm_eV": 1.54, "onset_above_band_gap_eV": 0.36, "onset_of_direct_absorption_at_10_per_μm_eV": 1.77, "direct_absorption_at_589_nm_per_μm": 12, "efficiency_of_an_ideal_solar_cell_0.5_μm_thick_by_direct_absorption_percent": 23.5}, "structure": {"cell": {"a": 7.708, "b": 4.477, "c": 7.804, "beta": 108.93}, "sites": [["Na", "1a", 0, 0, 0], ["Na", "1e", 0.5, 0.5, 0], ["Ca", "1f", 0, 0.5, 0.5], ["Np", "1g", 0.5, 0, 0.5], ["Te", "2m", 0.2571, 0, 0.7363], ["Te", "2n", 0.2618, 0.5, 0.2635]], "relaxed_in": "r²SCAN+rVV10", "starting_structure": "a calculated one from the Alexandria database"}, "ground_state": {"method": "r²SCAN+rVV10", "program": "dft", "energy_above_hull_meV_per_atom": 17, "magnetic_order": "antiferromagnetic"}, "notes_on_the_results": {"notes": ["Every transition is moved up by 0.49 eV, which makes the least direct gap 1.35 eV, as in HSE06. The band gap in HSE06 is 1.18 eV, and without phonons nothing is absorbed between the two.", "The transition across r²SCAN+rVV10's least direct gap is forbidden or nearly so: its Kane energy 2|p|²/m is under 0.01 eV. The first transition at that point whose mean Kane energy is 1 eV or more lies 2.16 eV higher.", "Some polarisation reaches 1 per μm at 1.48 eV, and at 1.61 eV all of them do, a spread of 0.13 eV. The first polarisation lies at 39° from a and the last along c, 70° apart.", "Up to 8 eV, the mean ε₂, smoothed by 0.1 eV, has peaks of 3.7 at 1.9 eV, 6.5 at 4.2 eV and 9.1 at 6.2 eV.", "Light of 589 nm lies above the direct gap, so the index there is the real part of a complex one, which we haven't tested and which can change fast with the wavelength. The mean index doesn't rise from 656 nm to 486, where it is 2.96 and 2.85, so it has no Abbe number.", "Sunlight (AM1.5G) offers 41.2 mA/cm² above the band gap of 1.18 eV, of which a film 500 nm thick on a mirror, with no reflection at its front, absorbs 29.3 by direct transitions. With only the radiative loss of a perfect absorber with that gap, a film's efficiency would be 23.5%."]}, "run_times": {"this_property": ["HSE06 single point with band energies (16 atoms, 16 k-points, bands at 5 k-points, spin-polarised): 14 min on 16 vCPUs (Intel Xeon).", "HSE06 single point with band energies (16 atoms, 16 k-points, bands at 5 k-points, spin-polarised): 18 min on 32 vCPUs (Intel Xeon).", "PBEsol+U single point, 2 runs (16 atoms, 9 k-points, spin-polarised): 61 s to 4.6 min each on 4 vCPUs (Intel Xeon).", "PBEsol+U search for the lowest filling of the orbitals (16 atoms, 9 k-points, spin-polarised, light settings): 22 min on 4 vCPUs (Intel Xeon).", "r²SCAN+rVV10 single point with independent-particle optics, 2 runs (16 atoms, 72 k-points, spin-polarised): 4.1 min (1 k-point for the optics, 60 empty bands) and 32 min (123 empty bands, k·p interpolation between the k-points) on 16 vCPUs (Intel Xeon).", "Together these used 25 vCPU-hours."]}}